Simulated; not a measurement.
{"formula": "IrSb3", "space_group": "Im-3", "property": "sound speeds, the Debye temperature, and rough estimates of the thermal conductivity", "method": {"name": "Christoffel's equation for sound, starting from the crystal as relaxed in r²SCAN", "program": "dft", "run_in": "r²SCAN", "by_quantity": ["Debye temperature, longitudinal speed of sound, transverse speed of sound: r²SCAN, from the elastic constants"], "in_general": "The elastic constants, from strained cells in the ground state's own method, give the speeds and the Debye temperature. Cahill's model gives the conductivity of a glass, and Slack's formula a rough one for the crystal, with no scattering calculated and the anharmonicity guessed from Poisson's ratio. In our test on 51 measured crystals, with r²SCAN's elastic constants, Slack's was typically off by a factor of 2.6, either way. The ground state's own program gives the stresses. Our own scripts fit the elastic constants to them, and apply the published formulas."}, "values": {"longitudinal_sound_speed_of_a_polycrystal_in_km/s": 4.68, "shear_sound_speed_of_a_polycrystal_in_km/s": 2.75, "Debye_mean_of_the_sound_speeds_in_km/s": 3.04, "highest_sound_speed_in_any_direction_in_km/s": 4.9, "lowest_sound_speed_in_any_direction_in_km/s": 2.57, "acoustic_impedance_of_a_polycrystal_in_MRayl": 42.7, "Debye_temperature_from_the_elastic_constants_in_K": 308, "least_lattice_thermal_conductivity_at_300_K_by_Cahill's_model_in_W/(m_K)": 0.61, "lattice_thermal_conductivity_at_300_K_by_Slack's_formula_in_W/(m_K)": 9.7}, "structure": {"cell": {"a": 9.327}, "sites": [["Ir", "8c", 0.25, 0.25, 0.25], ["Sb", "24g", 0, 0.1534, 0.3397]], "relaxed_in": "r²SCAN", "starting_structure": "a measured one from the Crystallography Open Database"}, "notes_on_the_results": {"notes": ["Sound, from the elastic constants by the DFT code's r²SCAN: in a polycrystal 4.68 km/s lengthwise and 2.75 in shear, from a bulk modulus of 108 GPa, a shear modulus of 68.8 GPa and a density of 9.13 g/cm³. Its acoustic impedance is 42.7 MRayl.", "The three waves' speeds in km/s are 4.90, 2.57 and 2.57 along a. Over all directions they range from 2.57 to 4.90.", "Debye temperature: 308 K, from a mean speed of 3.04 km/s, which is over the single crystal's directions and weights the slowest waves most.", "Cahill's model gives 0.61 W/(m K) at 300 K for the conductivity that its lattice would have as a glass, which is roughly the least that it could have.", "Slack's formula gives 9.7 W/(m K) at 300 K, for 16 atoms in the primitive cell and a Grüneisen parameter of 1.44, which is only guessed from Poisson's ratio, 0.24. No scattering of phonons was calculated."]}, "run_times": {"this_calculation": ["r²SCAN relaxation in a fixed cell for the elastic constants, 2 runs (16 atoms, 9×9×9 k-mesh, 5 steps): 3.0 to 3.9 min each on 16 vCPUs (AMD EPYC)."]}}